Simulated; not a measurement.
{"formula": "Ti3FeIr2", "space_group": "P4/mmm", "property": "magnetic ground state among collinear orders", "method": {"name": "r²SCAN", "program": "dft", "known_error": "On metals of V to Ni other than oxides and halides in our tests, it told rightly whether a magnet has a net moment or is an antiferromagnet in 82 of 96, made strong magnets' net moments 14% too large on average, and gave moments to 13 of 22 that have no magnetic order. Its competing phases and elements may have used any of our builds. Put on one zero, their energies agreed within 0.13 meV per atom in nine of ten, but about one magnetic run in fifty ended in another state."}, "notes": ["The moments are spins alone, and a site's is that within a sphere whose radius is about 0.4 of its atom's shortest bond.", "A label such as Ti2 counts that element's sites, in the structure's order.", "The values with spin–orbit coupling rest on a further run, with no atom moved and the spins started along c. All the others leave it out.", "r²SCAN puts the magnetic metals Cr, Fe and Co too low in energy beside many of their compounds, so one that has been made can seem unstable, most of all where that element is among its competing phases.", "Plain r²SCAN's moments in the antiferromagnetic metals that we tested were about right where the measured ones are large, but 1 to 2 μB too high where those are about 2 μB or less. Plain r²SCAN also gives moments, small or large, to many metals that have no magnetic order."], "caution": "Some of these results are doubtful; see the notes after them.", "values": {"magnetic_order": "antiferromagnetic", "kind_of_order_is_decided_in_this_method": true, "net_moment_μB_per_formula_unit": 0.0, "site_moments_μB": {"Ti2": [0.44, -0.44], "Fe": [1.89, -1.89], "Ir": [0.11, -0.11]}, "with_spin_orbit": {"sizes_of_spin_moments_μB": {"Ti": {"from": 0.0, "to": 0.45}, "Fe": 1.89}}, "without_it_on_the_same_k_points": {"sizes_of_spin_moments_μB": {"Ti": {"from": 0.0, "to": 0.45}, "Fe": 1.89}}, "list_of_orders": [{"order": "the ground state's order (spins opposed in none of the Fe–Fe pairs at 3.01 Å, none at 4.25 Å and all at 9.53 Å)", "energy_meV_per_magnetic_atom": -30}, {"order": "parallel spins", "energy_meV_per_magnetic_atom": 0}, {"order": "spins opposed in half of the Fe–Fe pairs at 3.01 Å, all at 4.25 Å and all at 9.53 Å", "energy_meV_per_magnetic_atom": 77}, {"order": "spins opposed in half of the Fe–Fe pairs at 3.01 Å, all at 4.25 Å and none at 9.53 Å", "energy_meV_per_magnetic_atom": 114}, {"order": "spins opposed in all of the Fe–Fe pairs at 3.01 Å, none at 4.25 Å and all at 9.53 Å", "energy_meV_per_magnetic_atom": 134}]}, "structure": {"cell": {"a": 2.991, "c": 9.635}, "sites": [["Ti", "1a", 0, 0, 0], ["Ti", "2g", 0, 0, 0.3471], ["Fe", "1d", 0.5, 0.5, 0.5], ["Ir", "2h", 0.5, 0.5, 0.1711]], "relaxed_in": "r²SCAN", "starting_structure": "a calculated one from the Alexandria database"}, "ground_state": {"method": "r²SCAN", "program": "dft", "energy_above_hull_meV_per_atom": 39}, "notes_on_the_results": {"notes": ["By their coarse meshes of k-points, the list's energies can be several meV off.", "Spins are parallel out to 9.46 Å, and opposed in all of the Fe–Fe pairs at 9.63 Å and in all at 10.09 Å. The spins form alternating (001) layers, 9.6 Å apart.", "This is the lowest state found from 13 collinear starts. The list's distances and energies, per Fe, are from rougher runs with fewer k-points, on the structure relaxed from parallel spins. With the two compared states relaxed and with the full k-points, this state lies 39 meV per Fe below parallel spins. The list leaves out further states, from +137 up."]}}